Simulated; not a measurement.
{"formula": "Si2ON2", "space_group": "Cmc2_1", "property": "doping limits", "method": {"name": "r²SCAN supercells of the charged native defects, at one k-point, corrected for their size, and set against HSE06's band edges, with the energies of some that come near setting a limit from a larger supercell of 160 atoms", "program": "VASP 6.6.1, with our DFT code for the band edges and the permittivity, and pydefect 0.10.1 for the correction", "known_error": "Where two crystals' limits differed by 0.75 eV or more, the one with the lower value had reached the higher measured carrier density in 26 of 26 p-type pairs, mostly against three oxides, and 36 of 47 n-type ones, and in wide gaps the limits can be too hopeful by 0.7 eV or more."}, "notes": ["The limits are from vacancies of Si, O and N; interstitial Si, O and N; the antisites O on N, O on Si, N on Si, Si on O, Si on N and N on O. Net charges are in brackets, with any spin. With its electrons paired, each is taken at its usual charges, or, if it has none, at growing charges of both signs, up to one that is too great for it, and beyond 4 only as far as its ions' full charges lead. Unpaired electrons are tried where one of those states has a level for them. A listed state needn't be the defect's stable one anywhere in the gap, and at a high charge may include carriers that the host traps beside it. The supercell has 80 atoms, and its images lie 10.5 Å apart. There, at one mean-value k-point, away from Γ, VASP relaxed 144 defect structures with PBEsol, and then, with r²SCAN, each defect's best at each charge that it held. A relaxation stops, often at its first step in the second functional, once it is predicted to gain under 4 meV more in the first or 8 meV in the second, and that gain is counted. One that runs out of steps may have up to 50 meV left. The size correction (after Kumagai and Oba) uses a static permittivity of 5.3 to 6.4 by axis.", "A limit is the Fermi level at which the first of these native defects costs nothing, and says nothing of whether a dopant dissolves or is shallow.", "The remaining notes are on the crystal's structure and ground state.", "The gap in r²SCAN is typically 20 to 30% too narrow, by our tests."], "caution": "Some of these results are doubtful; see the notes after them.", "structure": {"cell": {"a": 8.885, "b": 5.501, "c": 4.856}, "sites": [["Si", "8b", 0.1768, 0.1506, 0], ["O", "4a", 0, 0.2108, 0.0513], ["N", "8b", 0.2183, 0.1241, 0.6552]], "relaxed_in": "r²SCAN", "starting_structure": "a measured one from the Crystallography Open Database"}, "values": {"host_band_gap_eV": 6.61, "p_type_limit_above_valence_band_eV": 1.36, "n_type_limit_below_conduction_band_eV": 1.34, "growth_for_these_limits": "the best for each doping"}, "ground_state": {"method": "r²SCAN", "program": "our DFT code", "energy_above_hull_meV_per_atom": 0, "magnetic_order": "none"}, "notes_on_the_results": {"notes": ["Aligned by the mean electrostatic potential, HSE06's valence-band top lies 0.71 eV below r²SCAN's, and its conduction-band bottom 0.27 eV above r²SCAN's, whose gap is 5.63 eV with the supercell's settings. The chemical potentials are bounded by the crystal's competing phases, calculated in our DFT code with r²SCAN at 0 K, and by N₂ and O₂ at 1000 K and 1 bar, with free energies from CODATA and the NIST-JANAF tables. Any lower form of its own formula is ignored.", "With r²SCAN, VASP also relaxed the defects that come within 0.2 eV of setting a limit in a larger supercell, of 160 atoms whose images lie 13.2 Å apart, and corrected them likewise. That changed their energies by −0.03 eV for O on N (+) and −0.03 eV for N on O (−). The results include those changes, while the structures and the other defects' energies are the first cell's. The first cell alone gave a p-type limit of 1.32 eV and an n-type limit of 1.32 eV. In our tests, doubling the cell once more moved such defects' pinning levels by 0.03 eV on average, either way, and by 0.16 at most.", "p-type limit: 1.36 eV, counted from the valence-band top into the gap. With the Fermi level there, O on N (+) costs nothing. This is in the growth that favours p-type doping most, with chemical potentials, counted from the elements at 0 K, of −1.62 eV for Si, −3.85 eV for O and −1.03 eV for N, in equilibrium with N₂ gas at 1000 K and 1 bar and solid Si₃N₄ from the Materials Project.", "In that growth, with the Fermi level at the valence-band top, the formation energies, in the order in which the donors would pin it, are −1.36 eV for O on N (+), −0.49 eV for the O vacancy (2+), 0.70 eV for interstitial Si (3+, spin 1/2), 1.01 eV for interstitial Si (4+), 2.05 eV for Si on O (4+), 3.02 eV for Si on O (5+, spin 1/2), 2.47 eV for Si on O (3+, spin 1/2), 5.24 eV for Si on O (6+), 1.05 eV for the O vacancy (+, spin 1/2), 5.32 eV for Si on N (5+), 4.82 eV for Si on N (4+, spin 1/2), 4.13 eV for interstitial N (3+), 4.29 eV for Si on N (3+), 3.37 eV for Si on O (2+), 1.96 eV for the N vacancy (+), 4.32 eV for interstitial N (2+, spin 1/2), 5.14 eV for Si on N (2+, spin 1/2), 7.88 eV for N on Si (2+, spin 1/2), 4.46 eV for interstitial N (+), 5.55 eV for Si on O (+, spin 1/2), 6.22 eV for Si on N (+), 15.28 eV for O on Si (2+), 8.55 eV for N on Si (+) and 13.19 eV for O on Si (+, spin 1/2). Where a defect costs more at a greater charge, by these energies it never takes that charge with the Fermi level in the gap. O on N (+) has 3 Si at 1.77 to 1.80 Å, where N had 3 Si at 1.72 Å.", "n-type limit: 1.34 eV, counted from the conduction-band bottom into the gap. With the Fermi level there, N on O (−) costs nothing. This is in the growth that favours n-type doping most, with chemical potentials, counted from the elements at 0 K, of 0.00 eV for Si, −4.53 eV for O and −2.31 eV for N, in equilibrium with elemental Si and solid SiO₂ from the Materials Project.", "In that growth, with the Fermi level at the conduction-band bottom, the formation energies, in the order in which the acceptors would pin it, are −1.34 eV for N on O (−), −1.25 eV for interstitial O (2−), −0.91 eV for interstitial N (3−), −0.12 eV for the Si vacancy (4−), 0.27 eV for the N vacancy (2−, spin 1/2), 0.67 eV for the N vacancy (3−), 0.55 eV for Si on O (2−), 1.71 eV for the N vacancy (4−, spin 1/2), 1.77 eV for Si on O (4−), 1.45 eV for Si on O (3−, spin 1/2), 2.54 eV for Si on O (5−, spin 1/2), 1.79 eV for Si on N (3−), 2.40 eV for Si on N (4−, spin 1/2), 1.88 eV for the Si vacancy (3−, spin 1/2), 1.39 eV for interstitial N (2−, spin 1/2), 4.97 eV for N on Si (7−), 4.28 eV for O on Si (6−), 0.74 eV for the N vacancy (−), 4.87 eV for N on Si (6−, spin 1/2), 1.63 eV for Si on N (2−, spin 1/2), 5.04 eV for O on Si (5−, spin 1/2), 4.35 eV for O on Si (4−), 5.62 eV for N on Si (5−), 5.97 eV for N on Si (4−, spin 1/2), 1.63 eV for Si on N (−), 5.46 eV for N on Si (3−), 1.93 eV for Si on O (−, spin 1/2), 6.00 eV for O on Si (3−, spin 1/2), 2.45 eV for interstitial O (−, spin 1/2), 3.46 eV for interstitial N (−), 7.76 eV for N on Si (2−, spin 1/2), 8.88 eV for O on Si (2−), 10.20 eV for N on Si (−) and 12.30 eV for O on Si (−, spin 1/2). Where a defect costs more at a greater charge, by these energies it never takes that charge with the Fermi level in the gap. N on O (−) has 2 Si at 1.62 Å, where O had 2 Si at 1.62 Å.", "HSE06 often falls short in a gap this wide. DD-RSH-CAM, a hybrid whose exact exchange follows the crystal's screening in r²SCAN, puts the band edges 8.2 eV apart, by our DFT code and without spin–orbit coupling. In oxides that is often 0.5 eV or more too wide. With its edges in place of HSE06's, the same defects would give a p-type limit of 2.46 eV and an n-type limit of 1.88 eV. In our tests on four oxides and nitrides, published n-type limits lay within about 0.2 eV of DD-RSH-CAM's, and three p-type ones between the two hybrids'.", "The N vacancy (3+), the N vacancy (2+), O on Si (4+), O on Si (3+), N on Si (3+), Si on N (7+) and Si on N (6+) are left out, since each doesn't hold that charge here, and takes electrons from the valence band or from distant atoms. Whether a defect holds a charge was tested only in PBEsol or r²SCAN, so a state that is left out might be held with the Fermi level between r²SCAN's band edge and HSE06's. A hole or an electron in a wide orbital that is made of a band's own states is taken to move with that band's edge from r²SCAN to HSE06. The formation energies above include that change, which is 1.41 eV for O on Si (2+)."]}, "run_times": {"this_property": ["Our DFT code, r²SCAN single point (10 atoms, 72 k-points): 4 s on 4 vCPUs (AMD EPYC).", "Our DFT code, HSE06 single point with band energies (10 atoms, 60 k-points, bands at 2 k-points): 28 s on 16 vCPUs (AMD EPYC).", "Our DFT code, r²SCAN single point with band energies (10 atoms, 180 k-points, bands at 4 k-points): 5 s on 4 vCPUs (AMD EPYC).", "Our DFT code, r²SCAN DFPT Γ-point phonons, permittivity and Born charges with their ground state (10 atoms, 72 k-points, further k-points of its own for the field's response): 14 s on 16 vCPUs (AMD EPYC).", "pydefect, finite-size charge corrections, 205 runs: 2 to 4 s each on 4 vCPUs, summing to 7.0 min.", "Our DFT code, r²SCAN DFPT permittivity and Born charges with their ground state (10 atoms, 72 k-points, further k-points of its own for the field's response): 9 s on 4 vCPUs (AMD EPYC).", "Our DFT code, RPA@r²SCAN dielectric matrix at one q-point with its ground state (10 atoms, 6 k-points, 1,065 empty bands, 150 eV screening cutoff): 17 s on 16 vCPUs (AMD EPYC).", "Our DFT code, DD-RSH-CAM single point (10 atoms, 60 k-points): 16 s on 16 vCPUs (AMD EPYC).", "Our DFT code, DD-RSH-CAM's screened stand-in single point with band energies (10 atoms, 60 k-points, bands at 2 k-points): 23 s on 16 vCPUs (AMD EPYC).", "Its runs, timed or not, include those on the perfect crystal, and any on an element, but not those behind its hull of competing phases."]}}